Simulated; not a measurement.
{"formula": "TmPO4", "space_group": "I4_1/amd", "property": "infrared spectrum", "method": {"name": "r²SCAN, from the harmonic vibrations at Γ and the Born charges", "program": "our DFT code", "known_error": "In our tests of r²SCAN on 200 measured infrared and Raman lines of 41 crystals, half of the frequencies were within 1.6% and nine in ten within 7%, soft ones worst, but no intensity was compared with a measurement; none of those tests used our PAW files with 4f in the core."}, "notes": ["By symmetry, the optical modes are 2A1g + 4B1g + B2g + 5Eg, seen in Raman spectra alone; 3A2u + 4Eu, seen in infrared spectra alone; and A1u + A2g + B1u + 2B2u, seen in neither.", "Only a few kinds of bond are examined in naming a mode's motion, so it may also stretch others.", "The lines are at their harmonic, transverse frequencies. Stability away from Γ wasn't calculated. Intensities are areas, averaged over directions and for a mole of the formula as it's written. A relative one has the largest as 100, and is null where symmetry forbids the line. Brackets give the direction of the field that is absorbed. Only the main shares of the kinetic energy are given.", "The remaining notes are on the crystal's structure and ground state.", "Tm is calculated as trivalent, with its 4f electrons held in the core, so their moment and levels are left out. Its PAW file is pslibrary's, regenerated with an added f projector that was set by agreement with VASP.", "Tm's empty 4f level may really lie below the conduction band, and narrow the gap.", "The gap in r²SCAN is usually too narrow, unless a real 4f level lies inside it."], "caution": "The crystal's structure or ground state is in some doubt; see the notes after the results.", "structure": {"origin_choice": 2, "cell": {"a": 6.803, "c": 5.947}, "sites": [["Tm", "4a", 0, 0.75, 0.125], ["P", "4b", 0, 0.25, 0.375], ["O", "16h", 0, 0.0735, 0.2129]], "relaxed_in": "r²SCAN", "starting_structure": "a measured one from the Crystallography Open Database"}, "values": {"infrared_active_lines": 7, "strongest_line_cm-1": 994, "its_intensity_km_per_mol": 2132, "total_intensity_km_per_mol": 4646, "highest_polar_longitudinal_frequency_cm-1": 1194, "lines": [{"frequency_cm-1": 121, "symmetry": "B1u", "relative_intensity": null, "raman_active": false, "kinetic_energy": "O 100%", "motion": "turns PO₄ groups"}, {"frequency_cm-1": 135, "symmetry": "Eg", "relative_intensity": null, "raman_active": true, "kinetic_energy": "Tm 81%"}, {"frequency_cm-1": 142, "symmetry": "B1g", "relative_intensity": null, "raman_active": true, "kinetic_energy": "Tm 95%"}, {"frequency_cm-1": 188, "symmetry": "Eg", "relative_intensity": null, "raman_active": true, "kinetic_energy": "O 79%"}, {"frequency_cm-1": 204, "symmetry": "Eu (⊥ c)", "relative_intensity": 20, "raman_active": false, "kinetic_energy": "O 48%, Tm 35%, P 17%", "motion": "shifts PO₄ groups"}, {"frequency_cm-1": 243, "symmetry": "A2g", "relative_intensity": null, "raman_active": false, "kinetic_energy": "O 100%", "motion": "turns PO₄ groups"}, {"frequency_cm-1": 265, "symmetry": "A2u (∥ c)", "relative_intensity": 22, "raman_active": false, "kinetic_energy": "O 55%, Tm 35%", "motion": "shifts PO₄ groups"}, {"frequency_cm-1": 302, "symmetry": "Eg", "relative_intensity": null, "raman_active": true, "kinetic_energy": "O 72%, P 24%", "motion": "stretches Tm–O"}, {"frequency_cm-1": 316, "symmetry": "B1g", "relative_intensity": null, "raman_active": true, "kinetic_energy": "O 67%, P 29%", "motion": "shifts PO₄ groups"}, {"frequency_cm-1": 327, "symmetry": "B2g", "relative_intensity": null, "raman_active": true, "kinetic_energy": "O 100%", "motion": "bends PO₄ groups"}, {"frequency_cm-1": 344, "symmetry": "Eu (⊥ c)", "relative_intensity": 3, "raman_active": false, "kinetic_energy": "O 97%", "motion": "turns PO₄ groups"}, {"frequency_cm-1": 420, "symmetry": "A1u", "relative_intensity": null, "raman_active": false, "kinetic_energy": "O 100%", "motion": "bends PO₄ groups"}, {"frequency_cm-1": 485, "symmetry": "A1g", "relative_intensity": null, "raman_active": true, "kinetic_energy": "O 100%", "motion": "bends PO₄ groups"}, {"frequency_cm-1": 513, "symmetry": "Eu (⊥ c)", "relative_intensity": 8, "raman_active": false, "kinetic_energy": "O 71%, P 29%", "motion": "bends PO₄ groups"}, {"frequency_cm-1": 561, "symmetry": "B2u", "relative_intensity": null, "raman_active": false, "kinetic_energy": "O 100%", "motion": "bends PO₄ groups"}, {"frequency_cm-1": 576, "symmetry": "Eg", "relative_intensity": null, "raman_active": true, "kinetic_energy": "O 78%, P 21%", "motion": "bends PO₄ groups"}, {"frequency_cm-1": 633, "symmetry": "A2u (∥ c)", "relative_intensity": 11, "raman_active": false, "kinetic_energy": "O 65%, P 33%", "motion": "bends PO₄ groups"}, {"frequency_cm-1": 658, "symmetry": "B1g", "relative_intensity": null, "raman_active": true, "kinetic_energy": "O 70%, P 30%", "motion": "bends PO₄ groups"}, {"frequency_cm-1": 990, "symmetry": "B2u", "relative_intensity": null, "raman_active": false, "kinetic_energy": "O 100%", "motion": "stretches P–O symmetrically"}, {"frequency_cm-1": 994, "symmetry": "Eu (⊥ c)", "relative_intensity": 100, "raman_active": false, "kinetic_energy": "O 59%, P 41%", "motion": "stretches P–O antisymmetrically"}, {"frequency_cm-1": 1005, "symmetry": "A1g", "relative_intensity": null, "raman_active": true, "kinetic_energy": "O 100%", "motion": "stretches P–O symmetrically"}, {"frequency_cm-1": 1027, "symmetry": "Eg", "relative_intensity": null, "raman_active": true, "kinetic_energy": "O 60%, P 40%", "motion": "stretches P–O antisymmetrically"}, {"frequency_cm-1": 1066, "symmetry": "A2u (∥ c)", "relative_intensity": 54, "raman_active": false, "kinetic_energy": "O 55%, P 44%", "motion": "stretches P–O antisymmetrically"}, {"frequency_cm-1": 1069, "symmetry": "B1g", "relative_intensity": null, "raman_active": true, "kinetic_energy": "O 61%, P 39%", "motion": "stretches P–O antisymmetrically"}]}, "ground_state": {"method": "r²SCAN", "program": "our DFT code", "energy_above_hull_meV_per_atom": 0, "magnetic_order_without_4f_moments": "none"}, "notes_on_the_results": {"notes": ["The Born charges, as means over directions and each element's atoms, are 3.89 for Tm, 3.72 for P and −1.90 for O. A line's dipole needn't follow from the mean Born charges, since their principal values run from −2.88 to −1.05 for O.", "The remaining notes are on the crystal's structure and ground state.", "Learned potentials relaxed some other structures of this formula and put them higher, and DFT didn't calculate them, so one may still be lower."]}, "run_times": {"this_property": ["Our DFT code, r²SCAN DFPT Γ-point phonons, permittivity and Born charges with their ground state (12 atoms, 4×4×4 k-mesh): 41 s on 16 vCPUs (AMD EPYC)."]}}